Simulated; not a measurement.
{"subject": "A step of wet etching: the Sn–O bond of Sn(OH)₃–OIn(OH)₂(H₂O), attacked in water by HCl, with 3 further water molecules", "context": "The cluster is a free molecule that stands for one site of an oxide of In, Ga, Zn or Sn, such as IGZO or ITO, with no lattice to hold it. A metal starts with at most four neighbours here, fewer than it has in many solids, and so may react far more easily than its film. Its levels include its uptake of water, which is taken to be fast, so they aren't like for like with a nonmetal's. It can take up only the case's own few waters, which it shares with any second metal, so it may still have too few. The etchant is met in hydrochloric acid and the SC-2 clean. Clusters and etchants are crossed systematically, so this needn't be a workable etch, and one step's rate isn't a film's etch rate.", "cluster_smiles": "[OH][In]([OH])(<-[OH2])[O:2][Sn:1]([OH])([OH])[OH]", "etchant_smiles": "[ClH:3]", "numbered_atoms": "1 is the centre, 2 leaves it, and 3 or an atom like it attacks. Protons on N, O, S and halogens are free to move, so the names are of the starting forms.", "total_charge": 0, "method": {"search": "A learned potential (OrbMol-v2), with a correction for the solvent that we fitted to DFT, searched at random for the complexes, intermediates and saddles, with protons passing directly or by way of the other molecules. It kept only paths on which the named etchant breaks the named bond, though a water may bind the centre too, and which leave the cluster's other bonds whole. So an attack by another of the molecules, on another bond or on a capping group may be faster. It also left out structures with a further bridge to a metal, which can be much lower. Most of that search ran on a quicker network that we taught to copy the potential, which then refined the lowest. A second search tried more of the waters on each metal, and other ways of sharing them and their protons, at the minima and saddles of the likelier paths, and a third did so again at those that then seemed to decide the barrier. DFT converged those that seemed clearly lower, and ωB97M-V chose among them. B3LYP-D4 binds each of a metal's ligands about 10 kJ/mol more weakly than ωB97M-V. That, and its liking for H₃O⁺, were then allowed for in choosing those forms, the paths and the side wells. All structures are closed shells, so no path by way of radicals, or of the solid's own electrons and holes, was searched.", "structures_and_vibrations": "B3LYP-D4 in PySCF, in a C-PCM continuum of water with SMD's radii (but at least 2 Å for metals), then converged the lowest candidates, followed each saddle downhill to both its ends by relaxations in short steps, and gave the vibrations, by differences of its forces. Its basis is def2-SVP on H to F, and def2-TZVP on heavier atoms without the main groups' f functions, with diffuse functions on N, chalcogens and halogens. Every structure, vibration and energy here is from DFT or beyond. ", "energies": "Final energies are single points by PySCF, in the def2-TZVPD basis with density fitting, in SMD's continuum of water at 25 °C, with SMD18's radii for Br and I and at least 2 Å for each metal. Elements past Kr have def2's scalar-relativistic core potentials, and there is no other relativity, no spin–orbit coupling and no counterpoise correction. The second continuum is C-PCM, with 1.2 times the van der Waals radii (1.32 Å for H, and at least 2.4 Å for metals) and no surface tensions. The values in a vacuum are on the same structures. There most ions with two or more negative charges don't bind their last electrons, which only the basis holds in. CCSD(T) is a composite estimate of its basis limit in a vacuum, with ωB97M-V's solvation energy added: Hartree–Fock in quadruple zeta, MP2's correlation extrapolated from triple and quadruple zeta (both by PySCF), and Psi4's DLPNO-CCSD(T) less its local MP2 in triple zeta, with its normal cut-offs, but for a tight one on pairs and looser ones on triples. The bases are jun-cc-pV(n+d)Z for H, B to F and Al to Cl, cc-pwCVnZ for the d block, and aug-cc-pwCVnZ less its highest diffuse shell for the heavier p block, with core potentials from Cu on. The d block's outer cores and the heavier p block's d shells are correlated, and other cores are frozen. On 14 small reactions of ours, the local approximation was 0.014 eV (0.6% of their mean size) from canonical CCSD(T) on average, and at most 0.04 eV (3%), and bound every complex a little too weakly.", "charges_and_bond_orders": "Charges, Wiberg's bond orders (both in intrinsic atomic orbitals) and frontier levels are ωB97M-V's in SMD. Atoms are numbered by their lines in that point's own structure, and angles are in degrees.", "free_energies": "A free energy adds to each method's energy the zero-point and thermal terms of a rigid rotor and harmonic oscillator, with Grimme's free-rotor entropy for soft modes, at 1 mol/L. Each state is the lowest arrangement that was found for it, with no symmetry number or entropy of conformers, so values are for one bond. Changes of conformer and of hydrogen bonds, the moves of protons away from an intermediate's centre or within the reactants' and products' complexes, and a metal's uptake of water are all taken to be fast.", "barriers_and_rates": "The barrier is the largest rise in free energy along the path, from the separate reactants, their complex, or any intermediate that is reached before that rise's top. B3LYP-D4, with estimated thermal terms, judges which minima off the path are so reached. But where such a minimum seemed deep enough to raise the barrier, and its way in lay within about 30 kJ/mol of that top, ωB97M-V at 25 °C settles it for all methods. Every method's barrier is along the path that is lowest by ωB97M-V, which needn't be its own lowest. Rates are Eyring's, with no tunnelling or recrossing. The continuum is that of pure water at 25 °C at every temperature, which is a rough stand-in for a hot or concentrated bath, and its own entropy is counted in the energy. Bringing molecules together costs a gas's entropy here, so a barrier from the separate reactants probably grows too fast with temperature, by roughly 15 kJ/mol in 100 K, and these rates give no reliable activation energy."}, "known_errors": "These calculations missed their check against measurements, in every method. On 31 measured rates of molecules in water, ωB97M-V's barriers are 13 kJ/mol (17%) off on average, which is over a hundredfold in rate. It orders 49 of 53 clearly different pairs of molecules' rates rightly, but its differences are about as far off as the measured ones are large. Against 19 etch rates of Si, Ge and their compounds, each taken as one site's barrier, it's 27 kJ/mol (30%) off, and orders only 16 of 21 clear pairs rightly, so it doesn't predict selectivities. Its 22 activation energies are 30 kJ/mol (51%) too low on average. No molecule tested an oxidation, fluoride's attack on Si, or any bond of Si or Ge but Si–O, and nothing tested HfO₂, ZrO₂, a low-k film or any III–V compound but AlN. For metals, ωB97M-V's barriers are 15 kJ/mol (29%) too low on average for eight exchanges on dissolved Al and Ga. Against nine etch rates of metals' oxides they are 44 (54%) too low, and order only 8 of 14 clear pairs rightly. In our own tests, three new searches in place of the one, with an earlier and less thorough way of following them up, moved 102 barriers by 4 kJ/mol (6%) on average, 13 of them by over 10, and by at most 26. Converging and vibrating the structures again in a triple-zeta basis on every atom moved 21 smaller cases' barriers by 1.2 kJ/mol (1.4%) on average, and by at most 4. The forces leave out the grid's response. Adding it, on a finer grid, moved 34 structures' free energies by 0.3 kJ/mol on average (0.4% of a typical barrier), and by at most 3.", "separate_reactants": {"about": "The zero of every level is the cluster alone at 1 mol/L, and the etchant together with its waters at 1 mol/L, each in the continuum. That leaves out the coming together of Cl⁻ and H₃O⁺ from a dilute bath, whose free energy is +22 kJ/mol by ωB97M-V at 1 mol/L, from three waters round each. Its metal has taken up no more water there, so the other levels include any that it then binds.", "cluster": {"centre": "Sn6", "centre's_charge": 2.01, "centre's_neighbours": [{"atoms": "Sn6–O5", "group": "O(In), which leaves", "length_ang": 1.942, "bond_order": 0.81, "charge": -1.06, "hydrogen_bonds_accepted": 0}, {"atoms": "Sn6–O7", "group": "OH", "length_ang": 1.983, "bond_order": 0.7, "charge": -0.92, "hydrogen_bonds_accepted": 0, "angle_from_the_leaving_atom": 117}, {"atoms": "Sn6–O8", "group": "OH", "length_ang": 1.983, "bond_order": 0.7, "charge": -0.92, "hydrogen_bonds_accepted": 0, "angle_from_the_leaving_atom": 115}, {"atoms": "Sn6–O9", "group": "OH", "length_ang": 2.014, "bond_order": 0.6, "charge": -0.88, "hydrogen_bonds_accepted": 1, "angle_from_the_leaving_atom": 105}], "highest_filled_eV": -10.721, "lowest_empty_eV": -0.364}, "etchant_with_its_waters": {"molecules": "Cl⁻ + H₃O⁺ + 2 H₂O", "highest_filled_eV": -9.665}}, "mechanism": "binding first: the metal takes a new group, beside its waters or in place of one, and the bond breaks afterwards", "lowest_path_found": [{"point": "the reactants' complex", "molecules": "InSnH₁₄O₁₀⁺ + Cl⁻", "free_energy_at_25_C_kJ_per_mol": {"ωB97M-V": -127.0, "PBE0-D3(BJ)": -106.0, "r²SCAN-D4": -125.1, "LC-ωPBE-D3(BJ)": -118.2, "ωB97M-V in C-PCM": -146.9}, "energy_without_thermal_terms_by_ωB97M-V_kJ_per_mol": -203.4, "centre": "Sn6", "centre's_charge": 1.99, "centre's_neighbours": [{"atoms": "Sn6–O5", "group": "OH(In), which leaves", "length_ang": 2.107, "bond_order": 0.44, "charge": -0.88, "hydrogen_bonds_accepted": 0}, {"atoms": "Sn6–O7", "group": "OH", "length_ang": 2.035, "bond_order": 0.6, "charge": -0.96, "hydrogen_bonds_accepted": 0, "angle_from_the_leaving_atom": 175}, {"atoms": "Sn6–O8", "group": "OH", "length_ang": 2.026, "bond_order": 0.57, "charge": -0.89, "hydrogen_bonds_accepted": 1, "angle_from_the_leaving_atom": 85}, {"atoms": "Sn6–O9", "group": "OH", "length_ang": 2.026, "bond_order": 0.58, "charge": -0.88, "hydrogen_bonds_accepted": 1, "angle_from_the_leaving_atom": 85}, {"atoms": "Sn6–O13", "group": "OH", "length_ang": 2.003, "bond_order": 0.66, "charge": -0.94, "hydrogen_bonds_accepted": 0, "angle_from_the_leaving_atom": 92}]}, {"point": "saddle 1", "what": "Between the two ends of its descents, Sn6–Cl10 forms.", "unstable_mode_per_cm": "69i", "that_mode_mostly_changes": ["Sn6–Cl10"], "free_energy_at_25_C_kJ_per_mol": {"ωB97M-V": -110.3, "PBE0-D3(BJ)": -85.6, "r²SCAN-D4": -108.0, "LC-ωPBE-D3(BJ)": -98.7, "ωB97M-V in C-PCM": -124.9}, "energy_without_thermal_terms_by_ωB97M-V_kJ_per_mol": -188.2, "centre": "Sn6", "centre's_charge": 1.93, "centre's_neighbours": [{"atoms": "Sn6–O5", "group": "OH(In), which leaves", "length_ang": 2.131, "bond_order": 0.41, "charge": -0.87, "hydrogen_bonds_accepted": 0}, {"atoms": "Sn6–O7", "group": "OH", "length_ang": 2.034, "bond_order": 0.61, "charge": -0.96, "hydrogen_bonds_accepted": 0, "angle_from_the_leaving_atom": 176}, {"atoms": "Sn6–O8", "group": "OH", "length_ang": 2.039, "bond_order": 0.56, "charge": -0.88, "hydrogen_bonds_accepted": 1, "angle_from_the_leaving_atom": 92}, {"atoms": "Sn6–O9", "group": "OH", "length_ang": 2.03, "bond_order": 0.56, "charge": -0.9, "hydrogen_bonds_accepted": 1, "angle_from_the_leaving_atom": 84}, {"atoms": "Sn6–Cl10", "group": "Cl", "length_ang": 3.284, "bond_order": 0.14, "charge": -0.75, "hydrogen_bonds_accepted": 2, "angle_from_the_leaving_atom": 69}, {"atoms": "Sn6–O13", "group": "OH", "length_ang": 2.016, "bond_order": 0.64, "charge": -0.94, "hydrogen_bonds_accepted": 0, "angle_from_the_leaving_atom": 88}]}, {"point": "intermediate 1", "what": "an intermediate with the bond whole, and a new group other than water on the metal", "molecules": "InSnH₁₄O₁₀Cl", "free_energy_at_25_C_kJ_per_mol": {"ωB97M-V": -151.1, "PBE0-D3(BJ)": -125.9, "r²SCAN-D4": -150.5, "LC-ωPBE-D3(BJ)": -142.5, "ωB97M-V in C-PCM": -164.0}, "energy_without_thermal_terms_by_ωB97M-V_kJ_per_mol": -213.0, "centre": "Sn6", "centre's_charge": 1.83, "centre's_neighbours": [{"atoms": "Sn6–O5", "group": "OH(In), which leaves", "length_ang": 2.16, "bond_order": 0.38, "charge": -0.87, "hydrogen_bonds_accepted": 0}, {"atoms": "Sn6–O7", "group": "OH", "length_ang": 2.047, "bond_order": 0.57, "charge": -0.97, "hydrogen_bonds_accepted": 0, "angle_from_the_leaving_atom": 89}, {"atoms": "Sn6–O8", "group": "OH", "length_ang": 2.086, "bond_order": 0.49, "charge": -0.89, "hydrogen_bonds_accepted": 1, "angle_from_the_leaving_atom": 90}, {"atoms": "Sn6–O9", "group": "OH", "length_ang": 2.086, "bond_order": 0.47, "charge": -0.9, "hydrogen_bonds_accepted": 1, "angle_from_the_leaving_atom": 87}, {"atoms": "Sn6–Cl10", "group": "Cl", "length_ang": 2.531, "bond_order": 0.54, "charge": -0.59, "hydrogen_bonds_accepted": 0, "angle_from_the_leaving_atom": 85}, {"atoms": "Sn6–O13", "group": "OH", "length_ang": 2.048, "bond_order": 0.57, "charge": -0.98, "hydrogen_bonds_accepted": 0, "angle_from_the_leaving_atom": 176}], "imaginary_modes_counted_as_real_per_cm": ["15i"]}, {"point": "saddle 2", "what": "Between the two ends of its descents, Sn6–O5 breaks.", "unstable_mode_per_cm": "86i", "that_mode_mostly_changes": ["O5–Sn6"], "free_energy_at_25_C_kJ_per_mol": {"ωB97M-V": -100.7, "PBE0-D3(BJ)": -80.3, "r²SCAN-D4": -100.4, "LC-ωPBE-D3(BJ)": -91.4, "ωB97M-V in C-PCM": -122.6}, "energy_without_thermal_terms_by_ωB97M-V_kJ_per_mol": -163.5, "centre": "Sn6", "centre's_charge": 1.84, "centre's_neighbours": [{"atoms": "Sn6–O5", "group": "OH(In), which leaves", "length_ang": 3.156, "bond_order": 0.05, "charge": -0.94, "hydrogen_bonds_accepted": 1}, {"atoms": "Sn6–O7", "group": "OH", "length_ang": 2.037, "bond_order": 0.56, "charge": -0.88, "hydrogen_bonds_accepted": 1, "angle_from_the_leaving_atom": 78}, {"atoms": "Sn6–O8", "group": "OH", "length_ang": 2.008, "bond_order": 0.65, "charge": -0.94, "hydrogen_bonds_accepted": 0, "angle_from_the_leaving_atom": 169}, {"atoms": "Sn6–O9", "group": "OH", "length_ang": 2.065, "bond_order": 0.51, "charge": -0.9, "hydrogen_bonds_accepted": 1, "angle_from_the_leaving_atom": 90}, {"atoms": "Sn6–Cl10", "group": "Cl", "length_ang": 2.509, "bond_order": 0.57, "charge": -0.56, "hydrogen_bonds_accepted": 0, "angle_from_the_leaving_atom": 87}, {"atoms": "Sn6–O13", "group": "OH", "length_ang": 2.001, "bond_order": 0.65, "charge": -0.96, "hydrogen_bonds_accepted": 0, "angle_from_the_leaving_atom": 57}]}, {"point": "the products' complex", "molecules": "SnH₇O₅Cl + InH₇O₅", "free_energy_at_25_C_kJ_per_mol": {"ωB97M-V": -113.4, "PBE0-D3(BJ)": -98.4, "r²SCAN-D4": -118.0, "LC-ωPBE-D3(BJ)": -110.3, "ωB97M-V in C-PCM": -129.8}, "energy_without_thermal_terms_by_ωB97M-V_kJ_per_mol": -172.8, "centre": "Sn6", "centre's_charge": 1.84, "centre's_neighbours": [{"atoms": "Sn6–O5", "group": "OH(In), which leaves", "length_ang": 4.119, "bond_order": 0, "charge": -0.9, "hydrogen_bonds_accepted": 1}, {"atoms": "Sn6–O3", "group": "OH", "length_ang": 2.036, "bond_order": 0.59, "charge": -0.97, "hydrogen_bonds_accepted": 0}, {"atoms": "Sn6–O7", "group": "OH", "length_ang": 2.051, "bond_order": 0.53, "charge": -0.88, "hydrogen_bonds_accepted": 1}, {"atoms": "Sn6–O8", "group": "OH", "length_ang": 2.03, "bond_order": 0.59, "charge": -0.96, "hydrogen_bonds_accepted": 0}, {"atoms": "Sn6–O9", "group": "OH₂", "length_ang": 2.189, "bond_order": 0.35, "charge": -0.74, "hydrogen_bonds_accepted": 0}, {"atoms": "Sn6–Cl10", "group": "Cl", "length_ang": 2.475, "bond_order": 0.6, "charge": -0.55, "hydrogen_bonds_accepted": 0}, {"atoms": "Sn6–O13", "group": "OH₂", "length_ang": 2.178, "bond_order": 0.35, "charge": -0.75, "hydrogen_bonds_accepted": 0}]}], "barrier": {"at_25_C_kJ_per_mol": {"ωB97M-V": 50.4, "PBE0-D3(BJ)": 45.6, "r²SCAN-D4": 50.1, "LC-ωPBE-D3(BJ)": 51.1, "ωB97M-V in C-PCM": 41.4}, "range_over_the_methods_kJ_per_mol": 9.7, "that_range_as_percent_of_ωB97M-V's_barrier": 19, "by_ωB97M-V_it_runs": "from intermediate 1 to saddle 2", "its_parts_by_ωB97M-V_kJ_per_mol": {"energy_in_a_vacuum": -0.1, "the_continuum": 49.7, "zero_point_energy": -0.6, "thermal_enthalpy": -1.3, "minus_T_times_entropy": 2.7}, "the_same_rise_by_the_structures'_B3LYP-D4_kJ_per_mol": 47.4}, "rates": [{"celsius": 25, "barrier_by_ωB97M-V_kJ_per_mol": 50.4, "log10_of_the_rate_per_second_with_1_mol_per_L_of_etchant_with_its_parts_together": {"ωB97M-V": 4.0, "PBE0-D3(BJ)": 4.8, "r²SCAN-D4": 4.0, "LC-ωPBE-D3(BJ)": 3.8, "ωB97M-V in C-PCM": 5.5}}, {"celsius": 80, "barrier_by_ωB97M-V_kJ_per_mol": 51.0, "log10_of_the_rate_per_second_with_1_mol_per_L_of_etchant_with_its_parts_together": {"ωB97M-V": 5.3, "PBE0-D3(BJ)": 6.0, "r²SCAN-D4": 5.4, "LC-ωPBE-D3(BJ)": 5.2, "ωB97M-V in C-PCM": 6.7}}], "net_reaction": {"about": "That bond's reaction with the neutral reagent, between separate molecules in the continuum with no explicit water, each at 1 mol/L but for water, which is pure. Against eight measured equilibria, ωB97M-V's net reactions are 28 kJ/mol (109%) too favourable for the four in which HF replaces a borate's OH, and 6 (47%) off on average for the rest.", "smiles": "Cl + [OH][In]([OH])(<-[OH2])[O][Sn]([OH])([OH])[OH] >> [OH][In]([OH])([OH])<-[OH2] + [OH][Sn]([OH])([OH])[Cl]", "free_energy_at_25_C_kJ_per_mol": {"ωB97M-V": -55.6, "PBE0-D3(BJ)": -57.7, "r²SCAN-D4": -53.0, "LC-ωPBE-D3(BJ)": -52.2, "CCSD(T)": -50.6, "ωB97M-V in C-PCM": -46.8}, "energy_without_thermal_terms_by_ωB97M-V_kJ_per_mol": -38.4}, "other_saddles_or_held_points": {"about": "These are the structures' own B3LYP-D4 energies, with no thermal terms, above the reactants' complex. None is on the paths above.", "list": [{"between": ["intermediate 1", "an intermediate with the bond whole, and a new group other than water on the metal"], "is_a_saddle": true, "energy_kJ_per_mol": 43.1, "changing_bonds_ang": ["O–Sn 2.37", "O–H 1.19", "O–H 1.23"]}, {"between": ["the products' complex", "an intermediate with the bond whole, and a new group other than water on the metal"], "is_a_saddle": true, "energy_kJ_per_mol": 47.4, "changing_bonds_ang": ["O–Sn 2.77"]}]}, "starts_in_the_search": 11856, "series": ["Sn(OH)₃ bound to a metal through O, in which what changes is the group that leaves", "Sn(OH)₃–OIn(OH)₂(H₂O) with each etchant"], "structures_ang": {"the separate cluster": ["O 2.135 0.627 2.503", "In 0.316 -0.018 1.835", "O -1.032 -0.760 3.182", "O 0.867 -1.789 0.595", "O -0.501 1.229 0.406", "Sn -0.664 0.874 -1.496", "O 0.386 2.025 -2.724", "O -2.467 1.193 -2.258", "O -0.155 -1.062 -1.714", "H 2.230 0.404 3.443", "H -1.922 -0.691 2.802", "H 0.567 -1.637 -0.353", "H 1.827 -1.939 0.563", "H 1.318 2.087 -2.452", "H -3.153 0.721 -1.757", "H 0.247 -1.264 -2.576"], "the reactants' complex": ["O -1.278 0.713 3.291", "In -0.465 0.485 1.414", "O 0.463 -1.511 1.813", "O -1.171 2.525 0.642", "O 0.572 0.400 -0.469", "Sn 0.550 -1.060 -1.988", "O 0.352 -2.495 -3.417", "O 1.220 -2.308 -0.540", "O -1.452 -0.750 -2.017", "Cl 1.608 3.390 -0.415", "O 1.434 1.554 2.101", "O -2.265 -0.388 0.418", "O 1.867 -0.020 -3.083", "H -2.174 0.342 3.302", "H 0.752 -1.933 0.940", "H -0.390 3.014 0.271", "H -1.522 3.087 1.353", "H 1.218 -2.776 -3.750", "H -0.145 -2.134 2.242", "H -1.906 -1.383 -2.597", "H 1.157 -3.238 -0.812", "H 1.309 2.046 2.930", "H 1.677 2.232 1.419", "H -2.044 -0.591 -0.551", "H -2.552 -1.225 0.817", "H 2.214 0.755 -2.612", "H 0.971 1.269 -0.700"], "saddle 1": ["O -1.448 0.729 3.278", "In -0.672 0.598 1.381", "O -0.022 -1.508 1.737", "O -1.304 2.764 0.967", "O 0.088 0.743 -0.628", "Sn 0.635 -0.873 -1.905", "O 1.283 -2.343 -3.153", "O 1.402 -1.946 -0.349", "O -1.339 -1.337 -1.808", "Cl 3.304 0.492 -0.563", "O 1.474 1.155 1.924", "O -2.460 -0.216 0.281", "O 0.955 0.484 -3.361", "H -1.899 1.579 3.392", "H 0.542 -1.783 0.932", "H -0.879 3.157 0.185", "H -1.134 3.381 1.699", "H 1.199 -2.061 -4.078", "H -0.766 -2.130 1.779", "H -1.530 -2.245 -2.091", "H 2.240 -1.495 -0.119", "H 2.123 0.919 1.209", "H 1.798 0.729 2.734", "H -2.128 -0.732 -0.524", "H -2.987 -0.836 0.811", "H 0.717 1.377 -3.068", "H 0.806 1.397 -0.663"], "intermediate 1": ["O -1.727 0.989 3.066", "In -0.615 0.708 1.356", "O 0.279 -1.260 1.888", "O -1.214 2.814 0.658", "O 0.467 0.668 -0.485", "Sn 0.864 -0.933 -1.880", "O 0.481 0.363 -3.418", "O 1.186 -2.234 -0.281", "O -1.143 -1.457 -1.656", "Cl 3.276 -0.196 -1.673", "O 1.271 1.630 2.297", "O -2.286 -0.202 0.218", "O 1.271 -2.351 -3.300", "H -1.152 0.919 3.844", "H 0.649 -1.708 1.034", "H -2.066 3.117 1.015", "H -1.288 2.896 -0.308", "H 0.241 1.230 -3.057", "H -0.363 -1.877 2.275", "H -1.617 -1.304 -2.488", "H 2.137 -2.381 -0.162", "H 1.224 2.595 2.403", "H 2.085 1.464 1.793", "H -1.878 -0.751 -0.565", "H -2.819 -0.815 0.749", "H 1.504 -3.188 -2.869", "H 1.232 1.265 -0.453"], "saddle 2": ["O 0.910 -3.017 -1.644", "In 0.551 -1.048 -1.145", "O 2.638 -0.664 -2.104", "O -0.516 -0.764 -3.196", "O 0.380 1.006 -0.941", "Sn -0.857 1.749 1.866", "O 0.838 0.757 2.406", "O -1.920 2.405 3.438", "O -1.814 -0.080 1.912", "Cl 0.537 3.834 1.772", "O -1.464 -1.447 -0.232", "O 1.530 -1.234 0.879", "O -1.768 2.178 0.136", "H 0.195 -3.568 -1.293", "H 2.930 -1.374 -2.701", "H -2.195 -1.232 -0.834", "H -1.055 -1.525 -3.470", "H 1.584 1.373 2.487", "H 2.677 0.151 -2.631", "H -1.529 -0.622 2.665", "H -1.641 3.298 3.699", "H -1.113 0.003 -3.223", "H -1.626 -0.905 0.622", "H 1.261 -0.482 1.501", "H 1.325 -2.063 1.340", "H -1.101 1.848 -0.515", "H 1.242 1.422 -0.793"], "the products' complex": ["O -1.012 -1.713 1.021", "In 0.551 -2.236 -0.266", "O -0.853 3.807 -1.171", "O 0.840 -4.060 -1.151", "O 1.981 -0.713 -0.337", "Sn -0.822 2.264 0.158", "O -1.636 0.885 -1.124", "O 0.252 3.337 1.505", "O -0.488 0.657 1.606", "Cl -3.032 2.696 1.185", "O -0.530 -1.271 -1.994", "O 1.567 -3.139 1.621", "O 1.041 1.561 -0.726", "H -1.863 -1.766 0.560", "H -0.773 -0.333 1.363", "H 2.490 -3.412 1.480", "H 0.494 -4.032 -2.056", "H -2.548 0.671 -0.873", "H -1.392 3.575 -1.944", "H -0.818 0.854 2.497", "H 0.118 4.285 1.348", "H -0.947 -0.396 -1.679", "H 0.053 -1.049 -2.738", "H 1.591 -2.532 2.379", "H 1.769 2.190 -0.601", "H 1.432 0.594 -0.520", "H 2.535 -0.723 0.458"]}, "run_times": ["search by a learned potential (OrbMol-v2) plus a model of solvation (27 atoms): 1,075 s on 32 vCPUs (AMD EPYC).", "convergence of saddles, with the descents to their ends, by B3LYP-D4 in C-PCM water, in PySCF, 7 runs (27 atoms): 602 to 1,380 s each on 16 vCPUs (AMD EPYC, Intel Xeon).", "relaxation of the lowest candidates by B3LYP-D4 in C-PCM water, in PySCF, 5 runs (27 atoms): 398 to 717 s each on 16 vCPUs (AMD EPYC).", "search by a learned potential (OrbMol-v2) plus a model of solvation, 6 runs (11 to 27 atoms): 124 to 1,153 s each on 16 vCPUs (AMD EPYC, Intel Xeon).", "vibrations by B3LYP-D4 in C-PCM water, in PySCF, 6 runs (27 atoms): 683 to 987 s each on 32 vCPUs (AMD EPYC, Intel Xeon).", "def2-TZVPD single points in PySCF, in four functionals in SMD water, and in ωB97M-V also in C-PCM and a vacuum, 10 runs (27 atoms): 745 to 1,731 s each on 8 vCPUs (AMD EPYC, Intel Xeon).", "relaxation of the lowest candidates by B3LYP-D4 in C-PCM water, in PySCF (16 atoms): 409 s on 8 vCPUs (Intel Xeon).", "vibrations by B3LYP-D4 in C-PCM water, in PySCF (16 atoms): 333 s on 16 vCPUs (AMD EPYC).", "relaxation of the lowest candidates by B3LYP-D4 in C-PCM water, in PySCF, 4 runs (2 to 11 atoms): 16 to 324 s each on 4 vCPUs (AMD EPYC, Intel Xeon).", "vibrations by B3LYP-D4 in C-PCM water, in PySCF, 4 runs (2 to 11 atoms): 7 to 196 s each on 4 vCPUs (AMD EPYC).", "search by a learned potential (OrbMol-v2) plus a model of solvation, 3 runs (2 to 10 atoms): 9 to 211 s each on 4 vCPUs (AMD EPYC).", "def2-TZVPD single points in PySCF, in four functionals in SMD water, and in ωB97M-V also in C-PCM and a vacuum, 5 runs (2 to 16 atoms): 9 to 436 s each on 4 vCPUs (AMD EPYC, Intel Xeon)."]}